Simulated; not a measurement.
{"formula": "Ca2CuAu", "space_group": "P2_1/m", "property": "Mössbauer parameters", "of": {"nucleus": "197Au"}, "method": {"name": "r²SCAN", "program": "dft", "known_error": "Those of linear gold(I) were 11 to 38% too small, and those of square-planar gold(III) up to 1.9 mm/s off, most of all where the measured one is near zero."}, "notes": ["Spin–orbit coupling is left out, which can move the gradients at and beside Au. In our tests it moved some heavy elements' by next to nothing, and Bi's in Bi₂Se₃ by over half.", "The line was fitted to shifts from −1.47 to +2.45 mm/s, so one outside that range may be further off."], "values": {"sites": {"Au": {"isomer_shift_mm_per_s": null, "quadrupole_splitting_mm_per_s": 1.74, "Vzz_1e21_V_per_m2": 15.1, "asymmetry": 0.71, "Vzz_axis": "at 90° to its shortest bond (to Cu)"}}}, "structure": {"cell": {"a": 5.806, "b": 4.366, "c": 8.235, "beta": 110.28}, "sites": [["Ca", "2e", 0.2123, 0.25, 0.4282], ["Ca", "2e", 0.7144, 0.25, 0.9296], ["Cu", "2e", 0.65, 0.25, 0.2841], ["Au", "2e", 0.1487, 0.25, 0.7832]], "relaxed_in": "r²SCAN", "starting_structure": "a calculated one from the Alexandria database"}, "ground_state": {"method": "r²SCAN", "program": "dft", "energy_above_hull_meV_per_atom": 20, "magnetic_order": "none"}, "notes_on_the_results": {"notes": ["The parameters are for atoms at rest. Velocities are for the γ ray of 77.3 keV. The splitting has the sign of eQVzz, for the ground level's tabulated quadrupole moment Q of +547 mb (Stone, IAEA, INDC(NDS)-0833, 2021).", "At Au the isomer shift comes out as +6.75 mm/s.", "By Löwdin's projections in the DFT code, Au's d orbitals hold 9.70 electrons, and dxy + dx²−y² − (dxz + dyz)/2 − dz² is −0.01, with z along the axis of Vzz. These counts move charge from anions to cations, so they compare only between sites with like neighbours, and to about 0.03 electron. A positive imbalance makes Vzz more positive, but uneven p orbitals, which aren't counted, often outweigh it.", "The isomer shift is against a source in Pt, from the density at the nucleus by a straight line that is fitted to the measured shifts of 12 sites. It misses those by nearly a fifth of their range, so the shift isn't given as a value."]}, "run_times": {"this_property": ["r²SCAN single point with electric field gradients (8 atoms, 2,100 k-points): 47 s on 16 vCPUs (Intel Xeon).", "r²SCAN single point with electric field gradients on a coarser k-mesh as a check (8 atoms, 968 k-points): 2.6 min on 4 vCPUs (Intel Xeon).", "r²SCAN single point (8 atoms, 480 k-points): 16 s on 16 vCPUs (AMD EPYC).", "Together these used 27 vCPU-minutes."]}}